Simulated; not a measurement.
{"material": "amorphous Si₂₁Se₅₂Te₂₇", "nominal_atomic_percent": {"Se": 52.0, "Si": 21.0, "Te": 27.0}, "how_its_cells_were_made": "A learned potential (a NEP) cooled 6 melts of about 100 atoms (starting temperature 1200 K) at 0.7 K/ps, under 0.3 GPa, and another, PET-MAD, annealed them. VASP, in r²SCAN+rVV10 without spin, then relaxed each glass's atoms and volume at 0 K. The melts were cooled under a load, which was chosen to bring six trial glasses near their measured densities. So fast a quench leaves more disorder than a real glass has, and the composition may really crystallise or unmix.", "cell": "Number 2 of 6. One cell's values scatter about the glass's.", "atoms_in_the_cell": {"Se": 52, "Si": 21, "Te": 27}, "structure": {"method": "A learned potential's quench, last relaxed in r²SCAN+rVV10 by our DFT code.", "cubic_cell_side_angstrom": 14.69, "positions_angstrom": {"Se": [[14.25, 6.2, 11.14], [8.06, 10.35, 10.73], [13.84, 9.95, 7.78], [4.06, 4.89, 9.11], [8.06, 2.87, 3.4], [4.85, 1.03, 2.33], [7.68, 5.34, 12.7], [2.27, 4.5, 13.53], [0.18, 12.08, 14.2], [10.4, 7.36, 13.16], [5.57, 10.42, 7.87], [13.18, 4.87, 3.67], [11.63, 8.22, 5.5], [12.03, 3.28, 11.86], [5.18, 9.19, 13.91], [8.31, 13.34, 8.4], [14.69, 1.44, 14.03], [4.22, 8.97, 5.06], [1.33, 8.13, 13.44], [12.76, 14.08, 1.98], [9.07, 0.88, 11.68], [13.47, 1.43, 4.47], [0.81, 2.63, 10.53], [7.81, 2.06, 0.01], [2.42, 12.14, 7.71], [10.68, 1.54, 8.65], [6.58, 6.09, 4.92], [0.53, 8.14, 4.81], [2.48, 8.55, 1.71], [8.68, 3.57, 6.75], [3.1, 1.25, 8.34], [13.62, 10.07, 11.62], [3.32, 10.52, 11.12], [2.14, 14.53, 5.01], [1.31, 3.34, 5.85], [11.36, 11.97, 9.74], [7.9, 9.25, 4.06], [11.44, 7.97, 9.44], [13.45, 10.53, 2.6], [5.1, 13.48, 10.12], [14.2, 0.3, 7.81], [5.5, 13.95, 6.45], [4.96, 3.07, 5.64], [13.74, 5.06, 14.69], [12.86, 14.63, 11.24], [1.55, 2.89, 2.19], [9.19, 9.87, 7.39], [3.34, 6.18, 7.27], [1.35, 13.6, 10.85], [3.1, 5.65, 3.72], [5.38, 4.41, 0.93], [13.92, 6.09, 7.35]], "Si": [[0.69, 3.46, 0.14], [4.51, 5.3, 5.49], [0.49, 1.2, 5.95], [7.42, 9.36, 8.75], [0.57, 5.98, 13.18], [3.06, 12.43, 9.9], [9.27, 11.38, 9.09], [6.48, 3.69, 13.74], [2.6, 7.88, 3.9], [13.05, 12.05, 0.94], [12.67, 8.0, 7.51], [1.16, 0.68, 9.38], [6.46, 2.58, 1.8], [6.14, 12.63, 8.25], [0.4, 8.33, 11.35], [13.84, 1.89, 11.93], [0.05, 3.26, 3.92], [7.08, 3.86, 5.23], [11.12, 1.39, 10.88], [3.28, 14.13, 6.94], [12.51, 9.97, 9.63]], "Te": [[9.68, 5.21, 14.37], [11.5, 0.66, 0.13], [14.43, 6.88, 2.7], [7.46, 6.86, 8.86], [2.2, 8.77, 9.65], [5.9, 13.48, 1.61], [1.85, 12.98, 1.2], [10.06, 6.18, 5.9], [7.64, 11.77, 4.42], [5.36, 6.52, 10.57], [11.56, 12.42, 5.77], [9.96, 12.86, 3.51], [3.31, 11.24, 4.35], [11.05, 11.38, 14.18], [12.2, 8.11, 0.09], [10.32, 8.65, 2.07], [3.85, 10.82, 1.57], [5.45, 13.45, 13.49], [13.98, 12.18, 4.47], [8.37, 2.33, 9.53], [11.87, 4.61, 7.44], [6.37, 8.82, 1.93], [9.41, 13.58, 0.01], [7.3, 10.41, 14.57], [3.78, 0.88, 13.18], [9.66, 6.06, 2.6], [5.27, 2.72, 11.77]]}}, "density": {"method": "The volume that VASP's r²SCAN+rVV10 gave after the learned potential's quench.", "known_error": "It was about 4% under the measured density in 32 chalcogenide glasses and films.", "g_per_cm3": 4.26}, "thermal_conductivity": {"method": "Calculated by the harmonic theory of Allen and Feldman, in r²SCAN+rVV10 without spin, by our plane-wave PAW DFT code. That relaxed the cell's atoms again at its volume, to 0.003 eV/Å, and found its force constants by perturbation theory, at 300 eV and Γ. They were interpolated to 4×4×4 wavevectors, with the long-ranged forces of the Born charges. A mode's diffusivity sums its couplings to the others by the heat flux, and we gave that sum's delta function a Gaussian's standard deviation of 0.4 meV, which is four spacings of the lower half of the modes. The modes have Bose–Einstein statistics, and the structure is frozen at every temperature. Anharmonicity, the long free paths of sound waves, any electrons' heat and a film's interfaces are left out.", "known_error": "It usually reads low, and it failed its check on changes. For about 35 chalcogenide glasses and films at room temperature, it gave a median of about 0.75 of the measured value, and 0.6 to 1.15 for eight in ten. Most bulk selenides read about 0.7, as did Ge₂Sb₂Te₅, the best-measured film, while one laboratory's films and two Te-rich glasses mostly read high. It followed the changes among bulk Ge–Ga–Se glasses, but among like tellurides it did worse than assuming none. Other temperatures are unchecked, and many such glasses soften or crystallise below 600 K.", "cautions": ["Some of these results are doubtful; see the notes after them."], "at_300_k_w_per_m_k": 0.135, "along_x_y_and_z_at_300_k_w_per_m_k": [0.134, 0.126, 0.144], "by_temperature_w_per_m_k": {"100 K": 0.115, "150 K": 0.124, "200 K": 0.13, "250 K": 0.133, "300 K": 0.135, "400 K": 0.137, "500 K": 0.139, "600 K": 0.139}, "notes_on_the_results": {"cautions": ["In this cell, some interpolated modes away from Γ are imaginary, and are left out."]}}, "dielectric_response": {"method": "Perturbation theory in r²SCAN+rVV10 by our DFT code, on one shifted k-point, with the ions' part from the harmonic modes at Γ. One soft mode can dominate that part in a cell.", "known_error": "These weren't checked against measurements, and defect levels in a quenched cell's gap can inflate them. In 99 chalcogenide cells the electronic constant was a median 6% above that of a method in VASP, and the static one 9%.", "electronic_dielectric_constant": 7.33, "static_dielectric_constant": 10.9, "mean_born_charges_e": {"Se": -1.17, "Si": 2.36, "Te": 0.42}}, "run_times": ["r²SCAN+rVV10 relaxation, perturbation theory with a field and Allen–Feldman sums in our DFT code (100 atoms): 1,040 s on 16 vCPUs (AMD EPYC)."]}